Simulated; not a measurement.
{"formula": "Fe2IrSi", "space_group": "P4mm", "property": "optical response and colour of a metal", "method": {"name": "r²SCAN", "program": "dft", "known_error": "In our tests on 21 metals, its reflectance near 633 nm missed the measured one by 4 percentage points in the median, but by 19 to 28 in copper, TiN and AuAl₂, and in an earlier test by 38 in VN."}, "notes": ["The spectrum is that of independent particles, without local fields or spin–orbit coupling. The free electrons' damping isn't calculated, but taken as 0.1 eV. The transitions between bands are smeared by 0.1 eV, and their lifetimes, which would smooth peaks and dips, are left out.", "A reflectance is a flat surface's at normal incidence, and the colour is that of its mirror reflection in daylight. They and ε are means over polarisations. The film is free-standing and has that mean ε, and the sunlight is AM1.5G. The sphere is far smaller than the wavelength, and a value for a range is a mean over photon energy. The dip is the lowest clear local minimum from 390 to 750 nm, and its place is only rough.", "These are the figures of the magnetic order that is given, and can change much with that order. The plasma energy and colour can be far off if the moments are false.", "The lowest plasmon is taken as the first energy at which ε₁ rises through zero with an ε₂ under 2, or under 5 if that zero is sharp. The strongest peak of energy loss can lie far higher. Over 8 eV ε₁ often grazes zero, so the plasmon can be many eV wide, and another zero could have counted. Its energy hasn't been tested against measurement.", "The remaining notes are on the crystal's structure and ground state.", "r²SCAN puts the magnetic metals Cr, Fe and Co too low in energy beside many of their compounds, so one that has been made can seem unstable, most of all where that element is among its competing phases.", "r²SCAN can give a metal moments that are too large, or that the real one lacks, and can choose the wrong order."], "structure": {"cell": {"a": 2.894, "c": 5.769}, "sites": [["Fe", "1a", 0, 0, 0], ["Fe", "1b", 0.5, 0.5, 0.2266], ["Ir", "1a", 0, 0, 0.5207], ["Si", "1b", 0.5, 0.5, 0.7726]], "relaxed_in": "r²SCAN", "starting_structure": "a calculated one from the Alexandria database"}, "values": {"unscreened_plasma_energy_of_free_electrons_eV": 4.43, "least_unscreened_plasma_energy_over_polarisations_eV": 3.62, "polarisation_of_plasmon_and_onset": "across c", "lowest_plasmon_eV": 22.46, "interband_onset_eV": null, "reflectance_percent": {"450 nm": 47, "550 nm": 56, "633 nm": 61, "650 nm": 62}, "permittivity_at_633_nm": {"ε1": -3.8, "ε2": 27}, "dip_in_reflectance": {"wavelength_nm": 450, "reflectance_percent": 47}, "interband_ε2": {"0.5 eV": 26, "0.75 eV": 29, "1 eV": 23, "1.25 eV": 29, "1.5 eV": 37, "2 eV": 26, "3 eV": 17, "5 eV": 9.2}, "plasmonic_quality_−ε1/ε2_at_633_nm": 0.14, "colour_CIELAB": {"L*": 80, "a*": 2, "b*": 9, "C*": 9}, "sunlight_absorbed_by_an_opaque_piece_percent": 43, "daylight_through_a_10_nm_film_percent": 22, "width_of_hyperbolic_range_eV": 0.0, "absorption_of_a_small_sphere_in_water_um2_per_um3": {"400 to 700 nm": 13, "700 to 1350 nm": 3.6}, "mean_interband_ε2_from_800_to_2500_nm": 29}, "ground_state": {"method": "r²SCAN", "program": "dft", "energy_above_hull_meV_per_atom": 78, "magnetic_order": "ferromagnetic"}, "notes_on_the_results": {"notes": ["The free electrons' plasma energy is 4.43 eV (4.8 across c and 3.6 along c). The plasmon is given for light polarised across c, where the crystal conducts best. That polarisation's ε₁ first rises through zero at 0.88 eV, but with an ε₂ of 26 that is too damped to count as a plasmon. The lowest zero that is sharp, or has little loss, is the plasmon at 22.46 eV.", "Up to 8 eV, the mean ε₂ of the transitions between bands has local peaks of 29 at 0.7 eV and 37 at 1.6 eV. For light polarised across c, the ε₂ of the transitions between bands is already over 1 at 0.3 eV, the lowest energy that is looked at, so no onset is given. A clear window, in which it stays under 1 just above the plasmon, is looked for only where the plasmon lies under 5 eV.", "The absorption of a small sphere of it in water has no strong, clear peak between 0.5 and 5 eV, but rises to 52 μm² per μm³ by 5 eV. The sphere's plasmon needs ε₁ near −3.5 and a small ε₂.", "From 3.12 eV to 4.04 eV, ε₁ is negative for one polarisation and positive for another, and that is the widest of several such stretches. But to count as hyperbolic it has to be larger in size than ε₂ in both, and no such range is 0.05 eV wide. Within that stretch it comes nearest at 3.25 eV, where ε is −2.7 + 17i across c and 2.7 + 16i along c.", "The remaining notes are on the crystal's structure and ground state.", "The crystal lies 78 meV per atom above another structure of this formula, one from our own calculations in space group P4/nmm."]}, "run_times": {"this_property": ["r²SCAN single point with independent-particle optics (4 atoms, 4,096 k-points, 62 bands, k·p interpolation between the k-points, spin-polarised): 4.5 min on 4 vCPUs (Intel Xeon)."]}}